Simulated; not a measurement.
{"formula": "VNi7Sb2As2", "space_group": "I4/mmm", "property": "magnetic ground state among collinear orders", "method": {"name": "r²SCAN", "program": "dft", "known_error": "On metals of V to Ni other than oxides and halides in our tests, it told rightly whether a magnet has a net moment or is an antiferromagnet in 82 of 96, made strong magnets' net moments 14% too large on average, and gave moments to 13 of 22 that have no magnetic order. Its competing phases and elements may have used any of our builds. Put on one zero, their energies agreed within 0.13 meV per atom in nine of ten, but about one magnetic run in fifty ended in another state."}, "notes": ["The moments are spins alone, and a site's is that within a sphere whose radius is about 0.4 of its atom's shortest bond.", "A label such as Ni1 counts that element's sites, in the structure's order.", "The values with spin–orbit coupling rest on a further run, with no atom moved and the spins started along c. All the others leave it out.", "The polarisation is averaged over about 0.1 eV.", "Moments that are too large can reverse the polarisation's sign, as they do in iron.", "In our tests r²SCAN made most magnetic metals' net moments too large, a few by over half. A weak moment can be several times too large, and even a large one may not be real."], "caution": "Some of these results are doubtful; see the notes after them.", "values": {"magnetic_order": "ferromagnetic", "kind_of_order_is_decided_in_this_method": false, "net_moment_μB_per_formula_unit": 0.81, "magnetisation_T": 0.052, "site_moments_μB": {"V": 0.6, "Ni1": -0.07, "Ni3": 0.05}, "spin_polarisation_at_fermi_level_percent": 27, "with_spin_orbit": {"sizes_of_spin_moments_μB": {"V": 0.6}, "net_spin_moment_μB_per_formula_unit": 0.81}, "without_it_on_the_same_k_points": {"sizes_of_spin_moments_μB": {"V": 0.6}, "net_spin_moment_μB_per_formula_unit": 0.82}, "list_of_orders": [{"order": "spins opposed in none of the V–V pairs at 3.59 Å and all at 14.31 Å", "energy_meV_per_magnetic_atom": -0.7}, {"order": "parallel spins", "energy_meV_per_magnetic_atom": 0}, {"order": "spins opposed in all of the V–V pairs at 3.59 Å and half at 14.31 Å", "energy_meV_per_magnetic_atom": 3.1}, {"order": "spins opposed in 1/4 of the V–V pairs at 3.59 Å and 1/4 at 14.31 Å", "energy_meV_per_magnetic_atom": 21}]}, "structure": {"cell": {"a": 3.586, "c": 28.17}, "sites": [["V", "2a", 0, 0, 0], ["Ni", "2b", 0, 0, 0.5], ["Ni", "4e", 0, 0, 0.3044], ["Ni", "8g", 0, 0.5, 0.0611], ["Sb", "4e", 0, 0, 0.2122], ["As", "4e", 0, 0, 0.3861]], "relaxed_in": "r²SCAN", "starting_structure": "a calculated one from the Alexandria database"}, "ground_state": {"method": "r²SCAN", "program": "dft", "energy_above_hull_meV_per_atom": 90}, "notes_on_the_results": {"notes": ["By their coarse meshes of k-points, the list's energies can be several meV off.", "The magnetic order is undecided, since the lowest states are too close to rank with confidence. One of them has opposed spins and no net moment, and the values are for another.", "This is the lowest state found from six collinear starts. The list's distances and energies, per V, are from rougher runs with fewer k-points, on the structure relaxed from parallel spins. With the full k-points, and relaxed only where that promised a gain, the best other state lies 0.2 meV per V higher. The list leaves out further states, from +40 up."]}}